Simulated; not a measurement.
{"step": "HI* + O* → OH* + I*", "face": "W(110)", "about": "Part of a network of reactions for the thermal atomic layer deposition of W on itself. The slab was cut from the crystal at rev-vdW-DF2's lattice (a = 3.172 Å), and is 6.7 Å thick, with its lowest 50% of atoms held. In rev-vdW-DF2's tests of this slab with Cl, CO and an adatom, a finer k-mesh than the energies' moved an energy of adsorption by up to 0.04 eV (2.1%), a wider cell (where the site was the same) by 0.010 eV (0.5%), and more held layers by 0.02 eV (0.8%), where the percentages are of those energies' mean size.", "method": "Plane-wave PAW DFT in our DFT code. rev-vdW-DF2 made the structures and vibrations, from starts that learned potentials proposed, and r²SCAN+rVV10, optB88-vdW and RPBE are single points on those structures. optB88-vdW is close kin to rev-vdW-DF2, so their agreement shows little, and RPBE has no dispersion, so it binds large fragments too weakly. A star marks what is adsorbed. Each fragment is alone in its cell on a clean face, where a film that grows is crowded and rough. Energies are electronic, with no zero-point energy unless they say so. The slab is W64, with its lowest 32 atoms held, in a cell of 1.14 nm² by 22.5 Å, with a dipole correction. Its k-mesh is 3×3 for structures and 3×3 for energies, which are extrapolated from a Gaussian smearing of 0.2 eV. Each energy had a search for lower electronic states. rev-vdW-DF2's also tested for a magnet, and the other methods have spin only where it found one. Wavenumbers are with the slab held still, so by the reduced mass the stretch of a bond to one of its atoms is too low, by up to about half where that atom is much the lighter. Reactants and products are each at their lowest found, and apart, from runs that aren't among those timed here. Atoms count as bonded within 1.22 times the sum of their covalent radii plus 0.1 Å, and hollows of different stacking aren't told apart.", "search": "The learned potential PET-MAD began 18 scans and 40 guesses with the bonds half made, and refined the lowest, which it also tried at 24 other places. Another learned potential climbed from 32 copies of the lowest tops. DFT tried 3 of the lowest paths, and a lower one may exist. Moves between sites and conformers are taken to be faster than the step. One calculator jumped between all these structures, which is the likely cause of any warning on its trajectory's energy.", "known_errors": ["Against 15 barriers of small molecules on Ru, Rh, Ir and NiAl, derived from measurements (three are those of functionals that match molecular beams, one of them RPBE), the mean absolute error was 0.41 eV (46% of the mean size) in rev-vdW-DF2, 0.50 (55%) in r²SCAN+rVV10, 0.35 (39%) in optB88-vdW and 0.16 (18%) in RPBE. On average rev-vdW-DF2 put the 7 from the gas 0.56 eV (77%) too low, the 5 splittings on the surface 0.29 eV (31%) too low and the 3 recombinations 0.28 eV (22%) too high. In rev-vdW-DF2, 29 differences between them of over 0.2 eV (0.87 on average) were 58% off, and 86% had the right sign. So rev-vdW-DF2 missed our pass mark (0.2 eV and 25%, with differences under 50% off and 85% right in sign). RPBE met it. Trends between faces are barely tested. No measured case had a halogen, a precursor or a large ligand, or was on Mo or a silicide.", "A random 162 steps were searched again on PET-MAD alone, about three times as hard and from another seed. In rev-vdW-DF2 its top was over 0.1 eV lower (about 14% of a typical barrier) in 24, and that much higher in 11. Only 10 of the lower ones were converged saddles that lead to the products, and those were at most 0.5 eV lower.", "As a test of the program alone, VASP made r²SCAN+rVV10 single points on the same structures for 1099 steps of smaller fragments without spin. Its barriers differed from our DFT code's by a mean 0.004 eV (0.6% of their mean size), and by at most 0.03."], "outcome": "The top is a saddle that was converged on DFT's forces, with a negative curvature along its mode. DFT relaxations from its two sides gave the structures before and after it. Those could stop at 0.05 eV/Å, so either may be a shelf and no true minimum.", "top_above_the_reactants_eV": {"rev-vdW-DF2": 0.18, "r²SCAN+rVV10": 0.2, "optB88-vdW": 0.18, "RPBE": 0.26, "range": "0.08 eV, 39% of their mean size (0.02 eV without RPBE)"}, "reaction_energy_eV": {"rev-vdW-DF2": -1.11, "r²SCAN+rVV10": -1.25, "optB88-vdW": -1.1, "RPBE": -1.05, "range": "0.20 eV, 18% of their mean size (0.15 eV without RPBE)", "signs": "agree"}, "rates": {"about": "By transition-state theory, at kT/h over the highest in free energy of the top and the two sides, with no tunnelling, diffusion or count of equivalent paths. Where two fragments meet, a constant is per site, and is to be multiplied by both coverages. The adsorbate's atoms vibrate harmonically on a rigid slab, with imaginary modes and those under 50 cm⁻¹ raised to that, which understates the entropy of what is loosely bound.", "°C": [200, 300, 400], "forward": {"rev-vdW-DF2_zero_point_change_to_the_top_eV": -0.03, "rev-vdW-DF2_prefactor_over_the_top_at_300_°C_per_s": "4.5e+12", "log10_rate_constant_per_s": {"rev-vdW-DF2": [11.1, 11.4, 11.6], "r²SCAN+rVV10": [10.8, 11.1, 11.4], "optB88-vdW": [11.0, 11.3, 11.5], "RPBE": [10.2, 10.6, 10.9], "range": [0.9, 0.8, 0.7], "range_without_RPBE": [0.3, 0.3, 0.2]}}, "backward": {"rev-vdW-DF2_zero_point_change_to_the_top_eV": -0.17, "rev-vdW-DF2_prefactor_over_the_top_at_300_°C_per_s": "7.0e+12", "log10_rate_constant_per_s": {"rev-vdW-DF2": [0.9, 3.0, 4.5], "r²SCAN+rVV10": [-0.9, 1.5, 3.3], "optB88-vdW": [0.9, 3.0, 4.5], "RPBE": [0.6, 2.8, 4.3], "range": [1.8, 1.5, 1.2], "range_without_RPBE": [1.8, 1.5, 1.2]}}}, "in_rev-vdW-DF2": {"apart": {"HI*": "I to 2 W", "O*": "O to 3 W", "I*": "I to 3 W", "OH*": "O to 3 W"}, "along_the_path": {"before": {"eV_against_the_top_on_the_structures_mesh": -0.21, "parting_I1–H2_Å": 1.73, "forming_H2–O3_Å": 3.09, "bonded": "I to 2 W; O to 3 W"}, "top": {"eV_against_the_top_on_the_structures_mesh": 0.0, "parting_I1–H2_Å": 1.77, "forming_H2–O3_Å": 1.65, "bonded": "I to 2 W; O to 3 W"}, "after": {"eV_against_the_top_on_the_structures_mesh": -1.03, "parting_I1–H2_Å": 3.09, "forming_H2–O3_Å": 0.98, "bonded": "I to 3 W; O to 3 W"}}, "at_the_top": {"bonds_to_the_slab_Å": {"I1–W(s)": [2.88, 2.98], "O3–W(s)": [2.07, 2.11, 2.18]}, "own_bonds_Å": {"I1–H2": 1.77}, "bader_charge_e": -1.07, "bader_charges_e": {"I1": -0.07, "H2": 0.13, "O3": -1.14}, "work_function_eV": {"clean": 5.02, "with_it": 4.5}, "d_band_centre_of_the_bonded_atoms_when_clean_eV": 0.0, "largest_move_of_a_slab_atom_Å": 0.1, "wavenumbers_cm-1": "511i 53 80 93 323 388 542 576 1192", "structure_Å": "I1 0.00 0.00 2.55; H2 1.73 0.35 2.40; O3 2.97 0.35 1.30; W(s) -0.03 -1.36 0.02; W(s) -0.96 1.28 0.05; W(s) 2.76 -1.33 0.04; W(s) 1.76 1.33 -0.06; W(s) 4.54 1.23 0.08"}}, "run_times": ["a search for a fragment's poses with the learned potential PET-MAD (66 atoms): 71 s on 16 vCPUs (AMD EPYC).", "a search for a step's saddles with the learned potential PET-MAD (67 atoms): 771 s on 16 vCPUs (AMD EPYC).", "rev-vdW-DF2 search for a saddle and its ends in our DFT code, with the learned potential PET-MAD choosing the steps (67 atoms): 6,787 s on 16 vCPUs (Intel Xeon).", "rev-vdW-DF2 relaxation of a slab in our DFT code (64 atoms): 78 s on 16 vCPUs (Intel Xeon).", "rev-vdW-DF2 single point on a slab in our DFT code, with a search for lower electronic states, 3 runs (64 to 67 atoms): 35 to 935 s each on 16 vCPUs (AMD EPYC, Intel Xeon).", "r²SCAN+rVV10 single point on a slab in our DFT code, with a search for lower electronic states, 2 runs (64 to 67 atoms): 196 to 469 s each on 16 vCPUs (Intel Xeon).", "optB88-vdW single point on a slab in our DFT code, with a search for lower electronic states, 2 runs (64 to 67 atoms): 42 to 75 s each on 16 vCPUs (AMD EPYC).", "RPBE single point on a slab in our DFT code, with a search for lower electronic states, 2 runs (64 to 67 atoms): 36 to 78 s each on 16 vCPUs (AMD EPYC, Intel Xeon).", "searches for saddles and their ends with a learned potential, and not DFT (67 atoms): 28 s on one shared H100.", "rev-vdW-DF2 force constants of an adsorbate by finite differences in our DFT code (67 atoms): 464 s on 16 vCPUs (AMD EPYC)."]}